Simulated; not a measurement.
{"series": "Core levels of the products of the adsorption of fluorinating gases on bare In₀.₅Ga₀.₅As(110)", "what_changes": "the gas", "about": "These values are gathered from the members' own records, and the series may have further members that aren't given here. A pair of members is compared in the methods that have both. The methods disagree on it if two put it in opposite orders, each by more than any stated margin, and it's otherwise too close to tell if one is within that margin. Signs are counted likewise. A percentage is null where the mean size is within the margin. Agreement between methods doesn't show that they're right.", "quantities": [{"quantity": "F 1s binding energy from the clean face's vacuum level, in eV", "methods_and_checks": ["Plane-wave PAW DFT in VASP 6.6.1, as the difference of total energies with and without a core hole, corrected on a surface for the hole's periodic images. Each functional takes the same structure, which r²SCAN+rVV10 in our DFT code relaxed, mostly from a learned potential's proposal. Each element's binding energies are tied to one measured line, so the functionals' agreement on their size shows little, and it's their changes between members that test them. The runs have a frozen core, and on our test molecules r²SCAN's 2p shifts of Al, Si, P and S were on average 6 to 7% larger than all-electron PySCF's, by up to 0.6 eV, and some metals' were off by as large a share or more. A small shift whose initial- and final-state parts nearly cancel can be off by a larger one. A member with unlike atoms of an element gives the sort that its note names. Unless the quantity names an element, that atom can be of another element from one member to the next, as the one that binds comes first. Outside metals each face has its own zero, its vacuum level, so a change of binding energy between faces includes that of their potentials, and spectra wouldn't show it as it stands. Members can differ in their site and coverage, and their own records have the known errors."], "members": [{"member": "NF3", "note": "1s of F, bonded to Ga and In of the surface; its sort is unchecked against measurements", "r²SCAN": 689.29, "HSE06": 689.14, "PBEsol": 689.17}, {"member": "SF6", "note": "1s of F, bonded to As of the surface; its sort is unchecked against measurements", "r²SCAN": 689.3, "HSE06": 689.24, "PBEsol": 689.22}, {"member": "ClF3", "note": "1s of F, bonded to Ga and In of the surface; its sort is unchecked against measurements", "r²SCAN": 688.98, "HSE06": 688.82, "PBEsol": 688.88}, {"member": "XeF2", "note": "1s of F, bonded to As of the surface; its sort is unchecked against measurements", "r²SCAN": 689.26, "HSE06": 689.17, "PBEsol": 689.2}], "agreement": {"margin": 0.1, "all methods": {"on_each_member's_sign": {"agree": 4, "disagree": 0}, "on_each_pair's_order": {"agree": 3, "disagree": 0, "too_close_to_tell": 3}}, "HSE06 against r²SCAN": {"on_each_member's_sign": {"agree": 4, "disagree": 0}, "on_each_pair's_order": {"agree": 3, "disagree": 0, "too_close_to_tell": 3}, "mean_difference": -0.115, "mean_absolute_difference_as_percent_of_the_mean_size": 0.0, "mean_absolute_difference_in_changes_between_members_as_percent_of_their_mean_size": 36.4}, "PBEsol against r²SCAN": {"on_each_member's_sign": {"agree": 4, "disagree": 0}, "on_each_pair's_order": {"agree": 3, "disagree": 0, "too_close_to_tell": 3}, "mean_difference": -0.09, "mean_absolute_difference_as_percent_of_the_mean_size": 0.0, "mean_absolute_difference_in_changes_between_members_as_percent_of_their_mean_size": 20.2}}}, {"quantity": "shift of the named atom's line from the free molecule's, in eV", "methods_and_checks": ["Plane-wave PAW DFT in VASP 6.6.1, as the difference of total energies with and without a core hole, corrected on a surface for the hole's periodic images. Each functional takes the same structure, which r²SCAN+rVV10 in our DFT code relaxed, mostly from a learned potential's proposal. Each element's binding energies are tied to one measured line, so the functionals' agreement on their size shows little, and it's their changes between members that test them. The runs have a frozen core, and on our test molecules r²SCAN's 2p shifts of Al, Si, P and S were on average 6 to 7% larger than all-electron PySCF's, by up to 0.6 eV, and some metals' were off by as large a share or more. A small shift whose initial- and final-state parts nearly cancel can be off by a larger one. A member with unlike atoms of an element gives the sort that its note names. Unless the quantity names an element, that atom can be of another element from one member to the next, as the one that binds comes first. Outside metals each face has its own zero, its vacuum level, so a change of binding energy between faces includes that of their potentials, and spectra wouldn't show it as it stands. Members can differ in their site and coverage, and their own records have the known errors."], "members": [{"member": "NF3", "note": "1s of F, bonded to Ga and In of the surface; counted from free NF3's F bonded to N; its sort is unchecked against measurements", "r²SCAN": -5.51, "HSE06": -5.71, "PBEsol": -5.6}, {"member": "SF6", "note": "1s of F, bonded to As of the surface; counted from free SF6's F bonded to S; its sort is unchecked against measurements", "r²SCAN": -5.58, "HSE06": -5.65, "PBEsol": -5.57}, {"member": "ClF3", "note": "2p3/2 of Cl, bonded to As and In of the surface; counted from free ClF3's Cl bonded to 3 F; its sort is unchecked against measurements", "r²SCAN": -9.02, "HSE06": -9.35, "PBEsol": -8.88}, {"member": "XeF2", "note": "1s of F, bonded to As of the surface; counted from free XeF2's F bonded to Xe; its sort is unchecked against measurements", "r²SCAN": -2.08, "HSE06": -2.05, "PBEsol": -2.27}], "agreement": {"margin": 0.1, "all methods": {"on_each_member's_sign": {"agree": 4, "disagree": 0}, "on_each_pair's_order": {"agree": 5, "disagree": 0, "too_close_to_tell": 1}}, "HSE06 against r²SCAN": {"on_each_member's_sign": {"agree": 4, "disagree": 0}, "on_each_pair's_order": {"agree": 5, "disagree": 0, "too_close_to_tell": 1}, "mean_difference": -0.143, "mean_absolute_difference_as_percent_of_the_mean_size": 2.8, "mean_absolute_difference_in_changes_between_members_as_percent_of_their_mean_size": 5.8}, "PBEsol against r²SCAN": {"on_each_member's_sign": {"agree": 4, "disagree": 0}, "on_each_pair's_order": {"agree": 5, "disagree": 0, "too_close_to_tell": 1}, "mean_difference": -0.0325, "mean_absolute_difference_as_percent_of_the_mean_size": 1.9, "mean_absolute_difference_in_changes_between_members_as_percent_of_their_mean_size": 5.2}}}, {"quantity": "shift from the substrate's own line, of a surface atom that the species has changed, in eV", "methods_and_checks": ["Plane-wave PAW DFT in VASP 6.6.1, as the difference of total energies with and without a core hole, corrected on a surface for the hole's periodic images. Each functional takes the same structure, which r²SCAN+rVV10 in our DFT code relaxed, mostly from a learned potential's proposal. Each element's binding energies are tied to one measured line, so the functionals' agreement on their size shows little, and it's their changes between members that test them. The runs have a frozen core, and on our test molecules r²SCAN's 2p shifts of Al, Si, P and S were on average 6 to 7% larger than all-electron PySCF's, by up to 0.6 eV, and some metals' were off by as large a share or more. A small shift whose initial- and final-state parts nearly cancel can be off by a larger one. A member with unlike atoms of an element gives the sort that its note names. Unless the quantity names an element, that atom can be of another element from one member to the next, as the one that binds comes first. Outside metals each face has its own zero, its vacuum level, so a change of binding energy between faces includes that of their potentials, and spectra wouldn't show it as it stands. Members can differ in their site and coverage, and their own records have the known errors."], "members": [{"member": "NF3", "note": "2p3/2 of surface Ga bonded to 3 As, and to F of the species; its sort is unchecked against measurements", "r²SCAN": 0.3, "HSE06": 0.32, "PBEsol": 0.25}, {"member": "SF6", "note": "3d5/2 of surface As bonded to 2 Ga and In, and to F of the species; its sort is unchecked against measurements", "r²SCAN": 1.36, "HSE06": 1.43, "PBEsol": 1.21}, {"member": "ClF3", "note": "3d5/2 of surface In bonded to 2 As, and to F and Cl of the species; its sort is unchecked against measurements", "r²SCAN": 0.61, "HSE06": 0.66, "PBEsol": 0.51}, {"member": "XeF2", "note": "3d5/2 of surface As bonded to 2 Ga and In, and to F of the species; its sort is unchecked against measurements", "r²SCAN": 1.43, "HSE06": 1.47, "PBEsol": 1.26}], "agreement": {"margin": 0.1, "all methods": {"on_each_member's_sign": {"agree": 4, "disagree": 0}, "on_each_pair's_order": {"agree": 5, "disagree": 0, "too_close_to_tell": 1}}, "HSE06 against r²SCAN": {"on_each_member's_sign": {"agree": 4, "disagree": 0}, "on_each_pair's_order": {"agree": 5, "disagree": 0, "too_close_to_tell": 1}, "mean_difference": 0.045, "mean_absolute_difference_as_percent_of_the_mean_size": 4.9, "mean_absolute_difference_in_changes_between_members_as_percent_of_their_mean_size": 3.9}, "PBEsol against r²SCAN": {"on_each_member's_sign": {"agree": 4, "disagree": 0}, "on_each_pair's_order": {"agree": 5, "disagree": 0, "too_close_to_tell": 1}, "mean_difference": -0.118, "mean_absolute_difference_as_percent_of_the_mean_size": 12.7, "mean_absolute_difference_in_changes_between_members_as_percent_of_their_mean_size": 9.9}}}]}